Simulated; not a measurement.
{"formula": "Y2Rh6BC", "space_group": "Fm-3m", "property": "optical response and colour of a metal", "method": {"name": "r²SCAN", "program": "dft", "known_error": "In our tests on 21 metals, its reflectance near 633 nm missed the measured one by 4 percentage points in the median, but by 19 to 28 in copper, TiN and AuAl₂, and in an earlier test by 38 in VN."}, "notes": ["The spectrum is that of independent particles, without local fields or spin–orbit coupling. The free electrons' damping isn't calculated, but taken as 0.1 eV. The transitions between bands are smeared by 0.1 eV, and their lifetimes, which would smooth peaks and dips, are left out.", "A reflectance is a flat surface's at normal incidence, and the colour is that of its mirror reflection in daylight. They and ε are means over polarisations. The film is free-standing and has that mean ε, and the sunlight is AM1.5G. The sphere is far smaller than the wavelength, and a value for a range is a mean over photon energy. The dip is the lowest clear local minimum from 390 to 750 nm, and its place is only rough.", "The lowest plasmon is taken as the first energy at which ε₁ rises through zero with an ε₂ under 2, or under 5 if that zero is sharp. The strongest peak of energy loss can lie far higher. Over 8 eV ε₁ often grazes zero, so the plasmon can be many eV wide, and another zero could have counted. Its energy hasn't been tested against measurement."], "structure": {"cell": {"a": 8.326}, "sites": [["Y", "8c", 0.25, 0.25, 0.25], ["Rh", "24e", 0.2529, 0, 0], ["B", "4a", 0, 0, 0], ["C", "4b", 0.5, 0.5, 0.5]], "relaxed_in": "r²SCAN", "starting_structure": "a guess, made by putting other elements into another crystal's structure, and relaxing or resizing it with learned potentials"}, "values": {"unscreened_plasma_energy_of_free_electrons_eV": 3.07, "lowest_plasmon_eV": 12.58, "interband_onset_eV": null, "reflectance_percent": {"450 nm": 58, "550 nm": 53, "633 nm": 53, "650 nm": 53}, "permittivity_at_633_nm": {"ε1": 11, "ε2": 25}, "dip_in_reflectance": {"wavelength_nm": 580, "reflectance_percent": 52}, "interband_ε2": {"0.5 eV": 7.8, "0.75 eV": 4.1, "1 eV": 7.5, "1.25 eV": 20, "1.5 eV": 35, "2 eV": 24, "3 eV": 15, "5 eV": 14}, "colour_CIELAB": {"L*": 79, "a*": -2, "b*": -3, "C*": 4}, "sunlight_absorbed_by_an_opaque_piece_percent": 47, "daylight_through_a_10_nm_film_percent": 16, "absorption_of_a_small_sphere_in_water_um2_per_um3": {"400 to 700 nm": 11, "700 to 1350 nm": 2.6}, "mean_interband_ε2_from_800_to_2500_nm": 14}, "ground_state": {"method": "r²SCAN", "program": "dft", "energy_above_hull_meV_per_atom": 0, "magnetic_order": "none"}, "notes_on_the_results": {"notes": ["The mean ε₁ first rises through zero at 0.62 eV, but with an ε₂ of 9.3 that is too damped to count as a plasmon. The lowest zero that is sharp, or has little loss, is the plasmon at 12.58 eV.", "Up to 8 eV, the mean ε₂ of the transitions between bands has local peaks of 35 at 1.5 eV, 31 at 2.4 eV and 14 at 4.9 eV. It is already over 1 at 0.3 eV, the lowest energy that is looked at, so no onset is given. A clear window, in which it stays under 1 just above the plasmon, is looked for only where the plasmon lies under 5 eV.", "Between 0.5 and 5 eV, a small sphere of it in water absorbs with its most prominent peak at 3.62 eV, where its cross-section for each volume is 36 μm² per μm³ and ε is −0.12 + 9.6i. The sphere's plasmon needs ε₁ near −3.5 and a small ε₂."]}, "run_times": {"this_property": ["r²SCAN single point with independent-particle optics (10 atoms, 432 k-points, 85 empty bands, k·p interpolation between the k-points): 4.4 min on 4 vCPUs (AMD EPYC)."]}}